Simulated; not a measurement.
{"formula": "LiRhCl4", "space_group": "P2/m", "property": "band gap", "method": {"name": "HSE06, without phonons or spin–orbit coupling, but for the values that name the coupling", "program": "dft", "known_error": "In our tests on 13 compounds of Ru, Rh or Os without moments, to which it gave under 2.3 eV, HSE06's gap was always wider than the measured one, by 0.35 eV on average."}, "notes": ["If this gap lies between the filled and the empty d levels of Rh, excitations within that shell can absorb light far below it.", "HSE06's band edges were sought on its k-mesh, at points where the ground state's bands lie at or near their edges, and where its own levels pointed to a narrower gap. So a place that symmetry doesn't fix is usually taken from those bands, and is only rough.", "Coordinates of k are in the reciprocal axes of the conventional cell."], "values": {"band_gap_eV": 2.73, "gap_type": "indirect", "valence_top_at": "Γ", "conduction_bottom_at": "near k = (0.2, 0.24, 0.21)", "least_direct_gap_eV": 3.09, "least_direct_gap_at": "near k = (0.46, 0.21, 0.41)", "band_gap_with_spin_orbit_eV": 2.71}, "structure": {"cell": {"a": 5.572, "b": 3.499, "c": 6.149, "beta": 90.8}, "sites": [["Li", "1a", 0, 0, 0], ["Rh", "1f", 0, 0.5, 0.5], ["Cl", "2m", 0.2335, 0, 0.6488], ["Cl", "2n", 0.2395, 0.5, 0.1873]], "relaxed_in": "r²SCAN+rVV10", "starting_structure": "a calculated one from the Alexandria database"}, "ground_state": {"method": "r²SCAN+rVV10", "program": "dft", "energy_above_hull_meV_per_atom": 27, "band_gap_eV": 1.5, "magnetic_order": "none"}, "notes_on_the_results": {"notes": ["The gap with spin–orbit coupling is HSE06's, less the 0.02 eV that the coupling takes from the gap in r²SCAN on this structure."]}, "run_times": {"this_property": ["HSE06 single point with band energies (6 atoms, 128 k-points, bands at 2 k-points): 8 s on 16 vCPUs (AMD EPYC).", "r²SCAN single point, 2 runs (6 atoms): 7 s (80 k-points) and 11 s (320 k-points) on 4 vCPUs (Intel Xeon).", "r²SCAN single point with band energies, 3 runs (6 atoms, 80 k-points): from 14 s (bands at 15 k-points) to 19 s (bands at 50 k-points) on 4 vCPUs (Intel Xeon), summing to 48 s.", "r²SCAN+SOC single point with band energies (6 atoms, 80 k-points, with a search for the band edges over many further k-points): 6 s on 16 vCPUs (AMD EPYC).", "Together these used 8.1 vCPU-minutes.", "Of these, the runs added for a study of the band edges with spin–orbit coupling (methods run: r²SCAN, r²SCAN+SOC) used 6.0 vCPU-minutes.", "A calculation may also rest on runs that weren't added for it."]}}